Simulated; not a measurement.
{"formula": "Na2Te2O5", "space_group": "C2/c", "property": "point defect", "of": {"defect": "Na on Te's site", "site": ["Te", "8f", 0.06, 0.4954, 0.1779]}, "method": {"name": "HSE06 supercell at one k-point, with the atoms held where r²SCAN left them after a search in PBEsol, and corrected for its size", "program": "VASP 6.6.1, with our DFT code for the band gap and the permittivities, and pydefect 0.10.1 for the correction", "known_error": "This sort of defect wasn't checked systematically, but donors' levels deeper than 0.1 eV were 0.3 eV from measured ones on average, and anion vacancies' 0.5 eV; it binds localised holes less deeply than our study in r²SCAN, by up to 2 eV in the widest gaps."}, "notes": ["This Na has no valence electron left to give once the defect's charge is −3, so at −1 and +1 the further holes are on the host's atoms. Only the nearest neighbours are listed, so longer bonds may be left out.", "The remaining notes are on the crystal's structure and ground state.", "The gap in r²SCAN is typically 20 to 30% too narrow, by our tests."], "caution": "Some of these results are doubtful; see the notes after them.", "structure": {"cell": {"a": 23.513, "b": 4.894, "c": 9.741, "beta": 102.63}, "sites": [["Na", "8f", 0.0511, 0.0174, 0.4111], ["Na", "8f", 0.1709, 0.0068, 0.706], ["Te", "8f", 0.06, 0.4954, 0.1779], ["Te", "8f", 0.1896, 0.4114, 0.4537], ["O", "8f", 0.046, 0.47, 0.861], ["O", "8f", 0.0523, 0.1194, 0.1549], ["O", "8f", 0.1459, 0.4958, 0.248], ["O", "8f", 0.1475, 0.0989, 0.4621], ["O", "8f", 0.2469, 0.252, 0.3654]], "relaxed_in": "r²SCAN", "starting_structure": "a measured one from the Crystallography Open Database"}, "values": {"host_band_gap_eV": 4.09, "stable_charges": null, "transition_levels": [{"charges": "+1/-1", "above_valence_band_eV": null, "below_conduction_band_eV": null}, {"charges": "-1/-2", "above_valence_band_eV": 2.33, "below_conduction_band_eV": 1.76}, {"charges": "-2/-3", "above_valence_band_eV": 2.67, "below_conduction_band_eV": 1.42}]}, "ground_state": {"method": "r²SCAN", "program": "our DFT code", "energy_above_hull_meV_per_atom": 0, "magnetic_order": "none"}, "notes_on_the_results": {"notes": ["Charges from +1 to −3 were calculated, in a supercell of 72 atoms whose images lie 9.8 Å apart. There, at one mean-value k-point, away from Γ, VASP relaxed 17 defect structures with PBEsol, and then, with r²SCAN, the best at each charge that the defect held. A relaxation stops, often at its first step in the second functional, once it is predicted to gain under 4 meV more in the first or 8 meV in the second, and that gain is counted. One that runs out of steps may have up to 50 meV left. The size correction (after Kumagai and Oba) uses a static permittivity of 6 to 40 by axis. Of two sites it is on the one that is lowest at a charge of −3, by 0.12 eV in PBEsol. Its other charges were started only there, and on another site its levels may differ.", "VASP then ran HSE06 on five of the defect's structures and on the perfect cell, with the atoms held. Those are the states that were stable in r²SCAN or might become so, and the hybrid hasn't tested any other charge. The valence-band top is the perfect cell's highest level, moved by r²SCAN's step from its k-point to the true top, and the gap of 4.1 eV is HSE06's by our DFT code. These values leave out spin–orbit coupling, which narrows the ground state's gap by 0.04 eV.", "As the Fermi level rises through the gap, the defect's charge seems to go from +1 to −1, then −2, then −3. (+1/−1) isn't settled: at a charge of 0, its hole might trap itself in so polar a crystal, and no distortion that would trap it was calculated. Whatever that state's energy, the charges +1 and −1 cross 1.39 eV above the valence-band top and 2.70 eV below the conduction-band bottom, so the acceptor level is at least that deep. The charge of +1 may not be stable at all, since the state at a charge of 0 may lie lower. (−1/−2) lies 2.33 eV above the valence-band top and 1.76 eV below the conduction-band bottom. (−2/−3) lies 2.67 eV above the valence-band top and 1.42 eV below the conduction-band bottom.", "Counting from the valence-band top, the study from r²SCAN's energies, in the same gap, has (+1/−1) unsettled at 1.32 eV; (−1/−2) unsettled at 1.77 eV; (−2/−3) at 3.01 eV. That study's energy at a charge of −2 isn't plain r²SCAN's, whose self-interaction tends to spread a carrier. The trapped hole's energy is taken from its orbital, as calculated in the same structure without that carrier.", "At a charge of −3, it has 4 O at 2.22 to 2.38 Å, where Te had 4 O at 1.86 to 2.44 Å, and lies 0.3 Å off the site, and one O atom has moved 0.8 Å away from the defect's site. At a charge of −2, with one unpaired electron and 86% of the atoms' spin on two O and one Te, it has 4 O at 2.21 to 2.45 Å, where Te had 4 O at 1.86 to 2.44 Å, and lies 0.3 Å off the site, and one O atom has moved 0.9 Å away from the defect's site. At a charge of −1, it has 3 O at 2.18 to 2.42 Å, where Te had 4 O at 1.86 to 2.44 Å (of which 1 O is now 2.90 Å away), and one O atom has moved 1.2 Å away from the defect's site. At a charge of +1, it has 3 O at 2.19 to 2.35 Å, where Te had 4 O at 1.86 to 2.44 Å (of which 2 O are now 2.76 to 3.31 Å away), and lies 0.6 Å off the site, and 2 O atoms have moved 1.1 to 1.2 Å away from the defect's site.", "At a charge of −2, HSE06 leaves a force of 0.9 eV/Å, net of any in the perfect cell, on an atom, so that state might gain up to some tenths of an eV by relaxing. With self-interaction taken out, the study in r²SCAN traps a hole 3.01 eV from the valence-band top, at a charge of −2. Methods can differ by half an eV or more on such a carrier, even on one structure.", "In the study in r²SCAN, the last electron at a charge of −3 is bound hardly more deeply, if at all, than one that traps itself in the perfect crystal, which gains 0.99 eV with its self-interaction avoided. So it may belong or pass to the host, and that charge may not be stable. HSE06 often makes so wide a gap too narrow, by a few tenths of an eV or, in the widest, by over 2 eV, so levels may lie further from one edge or both than is given, and one just inside the true gap may be missed."]}, "run_times": {"this_property": ["Our DFT code, r²SCAN single point (36 atoms, 25 k-points): 34 s on 4 vCPUs (Intel Xeon Platinum 8259CL).", "Our DFT code, HSE06 single point with band energies (36 atoms, 10 k-points, bands at 4 k-points): 4.7 min on 16 vCPUs (Intel Xeon).", "Our DFT code, r²SCAN single point with band energies (36 atoms, 36 k-points, bands at 4 k-points): 36 s on 4 vCPUs (Intel Xeon 6975P-C).", "Our DFT code, r²SCAN DFPT Γ-point phonons, permittivity and Born charges with their ground state (36 atoms, 25 k-points, further k-points of its own for the field's response): 8 s on one H100 GPU.", "pydefect, finite-size charge corrections, 30 runs: 2 to 5 s each on 4 vCPUs, summing to 94 s.", "Its runs, timed or not, include those on the perfect crystal, and the semilocal search for the defect's structures."]}}